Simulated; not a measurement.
{"formula": "TiW3", "space_group": "P4/mmm", "property": "orbital make-up of the electronic states", "method": {"name": "r²SCAN, with Löwdin's projections of the states", "program": "our DFT code", "known_error": "In our tests on 61 crystals, our DFT code and VASP agreed within 0.05 eV on a centre and 1 point on a share nine times in ten, but another choice of orbitals often changes a share by 10 to 60% of itself, and typically moves a centre by 0.1 eV, or by 0.3 for an early metal's d and 0.7 for a metal's p."}, "notes": ["Our DFT code projects the states on free atoms' orbitals, made orthogonal by Löwdin's method, and our own script averages over energy, so counts and shares are approximate.", "A shell's centre is the mean energy of the middle 80% of its filled states, over all its element's atoms, and its marks are the means around their 10% and 90% points. Its count includes its share of the bonds, so a formally empty shell has one too.", "Energies are from the Fermi level, and states are counted down to −17 eV. A shell may have gaps between its marks, so its centre is a mean and needn't be a level. Weight in a distant band can pull a mark far out, and the centre too.", "Densities of states are of both spins, and are converged to about 5%, except beside narrow peaks and in dips. Those at the Fermi level are averaged over about 0.1 eV, so beside a steep edge they take in its tail.", "The rest of the states lies in shells that aren't named, such as most elements' outer s, or in no orbital, as between the atoms. Most metals' empty p shells aren't projected on, so their neighbours' counts and shares take in part of that weight.", "These states are calculated without spin–orbit coupling, which would split W 5d."], "caution": "The crystal's structure or ground state is in some doubt; see the notes after the results.", "values": {"filled_shells": {"Ti 3d": {"electrons_per_atom": 2.9, "centre_eV": -1.53, "lower_mark_eV": -3.9, "upper_mark_eV": -0.2}, "W 5d": {"electrons_per_atom": 5.0, "centre_eV": -2.31, "lower_mark_eV": -4.4, "upper_mark_eV": -0.5}}, "states_at_the_fermi_level_per_eV_per_atom": 0.85, "mean_states_per_eV_per_atom_in_ranges_from_the_fermi_level": {"−1.5 to 0 eV": 1.17, "−0.3 to 0 eV": 1.2, "0 to 0.3 eV": 0.63, "0 to 1.5 eV": 0.42}, "shares_at_the_fermi_level_percent": {"W 5d": 58, "Ti 3d": 27, "the rest": 15}, "states_at_the_fermi_level_per_eV_per_atom_of_its_element": {"Ti 3d": 0.92, "W 5d": 0.65}}, "structure": {"cell": {"a": 4.479, "c": 3.147}, "sites": [["Ti", "1a", 0, 0, 0], ["W", "1c", 0.5, 0.5, 0], ["W", "2e", 0, 0.5, 0.5]], "relaxed_in": "r²SCAN", "starting_structure": "a calculated one from the Alexandria database"}, "ground_state": {"method": "r²SCAN", "program": "our DFT code", "energy_above_hull_meV_per_atom": 59, "magnetic_order": "none"}, "notes_on_the_results": {"notes": ["Within 1.5 eV of the Fermi level the density of states, per eV and atom and averaged over about 0.1 eV, is highest (1.32) at −0.25 eV. It stays above half of that from −2.63 to +0.13 eV. Within 1.5 eV of the Fermi level it is lowest (0.33) at +1.40 eV.", "The remaining notes are on the crystal's structure and ground state.", "Another structure of this formula, one built by analogy with a form of TiMo₃, in space group Immm, lies 36 meV per atom below the crystal."]}, "run_times": {"this_property": ["Our DFT code, r²SCAN single point with density of states (4 atoms, 704 k-points, 4,725-point k-mesh for the density of states): 13 s on 4 vCPUs (AMD EPYC)."]}}